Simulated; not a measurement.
{"formula": "NaZnPO4", "space_group": "I-4", "property": "Bader charges", "method": {"name": "r²SCAN, with Bader's analysis of the density", "program": "our DFT code", "known_error": "In our tests on over 100 crystals, our DFT code's and VASP's mean charges of an element differed by 0.01 e in the median, and by about 0.3 e at most, in perchlorates, where our DFT code's match a calculation with all the electrons."}, "notes": ["A Bader charge is not an oxidation state: in a salt it's usually smaller, and in an alloy it also counts how the atoms share the space.", "Our own script averages the atoms' charges, and gives any maximum of the density on a bond between two like atoms of a non-metal or metalloid to those atoms.", "The remaining notes are on the crystal's structure and ground state.", "The gap in r²SCAN is typically 20 to 30% too narrow, by our tests."], "caution": "The crystal's structure or ground state is in some doubt; see the notes after the results.", "values": {"mean_charges_e": {"Na": 0.9, "Zn": 1.4, "P": 3.87, "O": -1.54}, "mean_basin_volumes_Å3": {"Na": 9.0, "Zn": 11.2, "P": 2.8, "O": 17.6}}, "structure": {"cell": {"a": 5.091, "c": 7.42}, "sites": [["Na", "2a", 0, 0, 0], ["Zn", "2b", 0, 0, 0.5], ["P", "2c", 0, 0.5, 0.25], ["O", "8g", 0.1456, 0.2951, 0.3659]], "relaxed_in": "r²SCAN", "starting_structure": "a calculated one from the Open Quantum Materials Database"}, "ground_state": {"method": "r²SCAN", "program": "our DFT code", "energy_above_hull_meV_per_atom": 9, "magnetic_order": "none"}, "notes_on_the_results": {"notes": ["The basins leave out 3% of the cell, where the density is under 0.001 electrons per bohr³.", "The remaining notes are on the crystal's structure and ground state.", "The crystal lies 9 meV per atom above another structure of this formula, in space group P2_1/c."]}, "run_times": {"this_property": ["Our DFT code, r²SCAN single point with Bader charges (7 atoms, 432 k-points): 20 s on 4 vCPUs (Intel Xeon)."]}}